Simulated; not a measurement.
{"formula": "RbNiCl3", "space_group": "P6_3/mmc", "property": "dielectric response", "method": {"name": "r²SCAN+U (U = 2.4 eV on Ni) finite displacements for the vibrations and the Born charges, by forces and Berry phases, and HSE06 perturbation theory for the electronic permittivity, at 0 K, in its magnetic order and averaged over that order's domains", "program": "dft", "known_error": "In our tests of this method on magnetic insulators in which HSE06 gave a value, most of them with a U, the electronic permittivity was typically 5% from the measured one (12 crystals, whose mean errors reached 10%), and the static one typically 7% (15, many measured at room temperature, whose mean errors reached 21%)."}, "notes": ["Perturbation theory here doesn't take r²SCAN with spin, so the electronic permittivity is HSE06's, on the same structure.", "The indices and the reflectance, at normal incidence, hold well below the gap and above the vibrations, and the polarisability is by Clausius and Mossotti's relation. A single permittivity is a mean over directions, and the single index and the reflectance follow from the mean electronic permittivity. The principal indices are listed lowest first, and the birefringence is their spread.", "Tensors have x along a and y in the plane of a and b, and a Born tensor is that of the atom at its site's listed position, with a row for each direction of the field.", "The listed frequencies are harmonic, at Γ and transverse, with each degenerate set given once. Stability away from Γ wasn't calculated.", "The remaining notes are on the crystal's structure and ground state.", "In our tests on five chlorides and bromides, the gap in r²SCAN with a U was up to 1.5 eV too narrow.", "r²SCAN+U can choose the wrong magnetic order, or give one to a crystal that really has none."], "structure": {"cell": {"a": 6.997, "c": 5.928}, "sites": [["Rb", "2c", "1/3", "2/3", 0.25], ["Ni", "2a", 0, 0, 0], ["Cl", "6h", 0.8425, 0.685, 0.25]], "relaxed_in": "r²SCAN+U (U = 2.4 eV on Ni)", "starting_structure": "a measured one from the Crystallography Open Database"}, "values": {"static_permittivity": 8.11, "electronic_permittivity": 2.9, "ionic_permittivity": 5.21, "refractive_index": 1.7, "principal_refractive_indices": [1.671, 1.671, 1.762], "birefringence": 0.09, "reflectance_below_the_gap": 0.067, "electronic_polarisability_Å3_per_formula_unit": 11.6, "static_permittivity_tensor": [[6.42, 0, 0], [0, 6.42, 0], [0, 0, 11.5]], "electronic_permittivity_tensor": [[2.79, 0, 0], [0, 2.79, 0], [0, 0, 3.1]], "born_charges_e": [{"site": "Rb", "mean": 1.32, "tensor": [[1.37, 0, 0], [0, 1.37, 0], [0, 0, 1.23]]}, {"site": "Ni", "mean": 1.77, "tensor": [[1.43, 0, 0], [0, 1.43, 0], [0, 0, 2.43]]}, {"site": "Cl", "mean": -1.03, "tensor": [[-0.63, 0, 0], [0, -1.23, 0], [0, 0, -1.22]]}], "infrared_active_frequencies_cm-1": [41, 68, 174, 194, 253], "permittivity_that_each_adds": [2.03, 1.96, 0.07, 0.76, 0.39], "other_optical_frequencies_cm-1": [43, 54, 59, 124, 132, 134, 137, 188, 195, 199, 232, 273, 286], "highest_polar_longitudinal_frequency_cm-1": 281}, "measured": ["The measured refractive index is 1.796, for light polarised along c (Swanson et al., NBS Monograph 25, Section 6, 1968).", "The measured refractive index is 1.693, for light polarised in the basal plane (Swanson et al., NBS Monograph 25, Section 6, 1968).", "An index that is measured with visible or near-infrared light lies above its long-wavelength limit, and the more so the nearer the light is to the gap."], "ground_state": {"method": "r²SCAN+U", "program": "dft", "energy_above_hull_meV_per_atom": 0, "magnetic_order": "antiferromagnetic"}, "notes_on_the_results": {"notes": ["Of the 5.21 that the ions add to the mean permittivity, 2.03 comes from the vibration at 41 cm⁻¹ (kinetic energy 66% Rb, 22% Cl and 12% Ni), 1.96 from that at 68 cm⁻¹ (65% Rb, 22% Cl and 12% Ni) and 0.76 from that at 194 cm⁻¹ (64% Ni and 36% Cl). The polar vibrations' mean frequency, weighted by what each adds and taken over inverse squares, is 56 cm⁻¹.", "The lowest optical vibration's kinetic energy is 66% Rb, 22% Cl and 12% Ni, and the highest one's 55% Cl and 45% Ni.", "The structure's symmetry forbids piezoelectricity.", "For comparison, the crystal was relaxed again and calculated wholly in PBEsol, with a U of 6.2 eV on Ni. Its volume there is 2.9% smaller. Its gap on the k-mesh is then 3.07 eV. That gives a mean electronic permittivity of 3.18 and a static one of 9.72, with the lowest vibration at 36 cm⁻¹. That relaxation, and any run in PBEsol with phonons or Berry phases, count in this record's times, but not in its values."]}, "run_times": {"this_property": ["r²SCAN+U finite-difference Γ-point phonons with their ground state (20 atoms, 24 k-points, spin-polarised): 2.1 min on 16 vCPUs (AMD EPYC).", "r²SCAN+U single point with Berry-phase polarisation (20 atoms, 32 k-points, spin-polarised): 32 s on 4 vCPUs (AMD EPYC).", "r²SCAN+U single point with Berry-phase polarisation, 12 runs (20 atoms, 32 k-points, spin-polarised): 16 to 24 s each on 16 vCPUs (AMD EPYC), summing to 3.8 min.", "HSE06 single point (20 atoms, 8 k-points, spin-polarised): 26 s on 16 vCPUs (AMD EPYC).", "HSE06 DFPT permittivity and Born charges with their ground state (20 atoms, 8 k-points, further k-points of its own for the field's response, spin-polarised): 2.6 min on 32 vCPUs (AMD EPYC).", "PBEsol+U single point (20 atoms, 24 k-points, spin-polarised): 19 s on 4 vCPUs (AMD EPYC).", "PBEsol+U single point (20 atoms, 80 k-points, spin-polarised): 12 s on 16 vCPUs (AMD EPYC).", "PBEsol+U relaxation (20 atoms, 24 k-points, spin-polarised, 5 steps): 14 s on 16 vCPUs (AMD EPYC).", "PBEsol+U single point with band energies, 2 runs (20 atoms, 80 k-points, spin-polarised): 18 s (bands at 36 k-points) and 26 s (bands at 58 k-points) on 16 vCPUs (AMD EPYC).", "PBEsol+U DFPT Γ-point phonons, permittivity and Born charges with their ground state (20 atoms, 24 k-points, further k-points of its own for the field's response, spin-polarised): 95 s on 16 vCPUs (AMD EPYC).", "Together these used 3.9 vCPU-hours."]}}